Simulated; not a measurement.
{"formula": "PtGeSe4", "space_group": "C2/m", "property": "band gap under pressure", "method": {"name": "r²SCAN+rVV10, from cells of slightly less and more volume with the shape and atoms relaxed, at 0 K", "program": "dft", "known_error": "In our tests of r²SCAN on nine mostly stiff crystals without moments, the gap's dE/d ln V was on average 1.0 eV from the measured one and its dE/dP 7 meV per GPa, though a soft crystal's error per GPa can be many times that."}, "notes": ["Its molecules, chains or layers are only weakly bound to one another, so the modulus, and any slope per GPa, is rough.", "The slopes leave out spin–orbit coupling, which can change them."], "caution": "The crystal's structure or ground state is in some doubt; see the notes after the results.", "structure": {"cell": {"a": 11.787, "b": 3.66, "c": 6.29, "beta": 100.46}, "sites": [["Pt", "2a", 0, 0, 0], ["Ge", "2d", 0, 0.5, 0.5], ["Se", "4i", 0.124, 0, 0.3679], ["Se", "4i", 0.382, 0, 0.1223]], "relaxed_in": "r²SCAN+rVV10", "starting_structure": "a calculated one from the Alexandria database"}, "values": {"gap_slope_with_pressure_meV_per_GPa": -150, "gap_slope_with_log_volume_eV": 5.05, "least_direct_gap_slope_with_log_volume_eV": 3.56, "hydrostatic_bulk_modulus_GPa": 33.8}, "ground_state": {"method": "r²SCAN+rVV10", "program": "dft", "energy_above_hull_meV_per_atom": 0, "band_gap_eV": 0.71, "band_gap_with_spin_orbit_eV": 0.66, "magnetic_order": "none"}, "notes_on_the_results": {"notes": ["With 2% less and more volume (steps of 0.02 in ln V), and the shape and atoms relaxed, the pressure changes by +0.76 and −0.59 GPa, which is a bulk modulus of 33.8 GPa. Each 1% of volume changes a by 0.78%, b by 0.09% and c by 0.11%, and the angles too.", "The r²SCAN+rVV10 gap changes by −102 meV when squeezed and by +100 meV when stretched, so dE/d ln V is 5.05 eV and dE/dP is −149.5 meV per GPa.", "The least direct gap changes by −72 meV when squeezed and by +71 meV when stretched, so its dE/d ln V is 3.56 eV and its dE/dP is −105.5 meV per GPa.", "The remaining notes are on the crystal's structure and ground state.", "At its size, the gap in r²SCAN+rVV10 is typically 20 to 40% too narrow, by our tests, and can be under half the real one."]}, "run_times": {"this_property": ["r²SCAN+rVV10 relaxation in a fixed cell, 9 runs (6 atoms, 288 k-points): from 12 s (1 step) to 69 s (4 steps) on 16 vCPUs, summing to 4.5 min.", "r²SCAN+rVV10 single point with band energies, 3 runs (6 atoms, bands at 42 k-points): from 20 s to 21 s (both of those: 200 k-points) on 4 vCPUs (Intel Xeon), summing to 61 s.", "Together these used 75 vCPU-minutes."]}}